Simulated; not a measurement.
{"film": "amorphous In–Ga–Zn oxide (In:Ga:Zn = 3:1:1)", "defect": "one added H", "method": "Plane-wave PAW DFT in VASP 6.6.1, with the potentials In_d, Ga_d_GW, Zn, O and H, at 450 eV, in a periodic amorphous cell of about 72 metal atoms, made self-consistent at the one k-point (¼, ¼, ¼). Each run begins with a rough one in PBEsol, which in a charged cell gives a BRMIX warning, as it starts from neutral atoms. Every run is a single point at a structure that r²SCAN relaxed in our DFT code, in a cell that a learned potential had quenched. A defect's structure is a minimum from a search about one site. It needn't be the lowest there, nor its charge the stable one. The cell has one defect for about 100 O, and a uniform background cancels any charge. Its O are matched to the perfect film's by the least movement, which also names any vacant site, and a distance from the defect is from the nearest of that site and its H. r²SCAN and LAK are meta-GGAs, and HSE06 is a screened hybrid. A quadrupole coupling, as NMR sees it, is C_Q = eQV_zz/h, where V_zz is the largest principal value in size of the electric field gradient at the nucleus, with the atoms at rest and no spin. η is that tensor's asymmetry, from 0 to 1, and near 1 the sign of C_Q means little. Q is 2.85783 for ²H, −25.58 for ¹⁷O, 772 for ¹¹⁵In, 107 for ⁷¹Ga and 122 for ⁶⁷Zn, in mb (Pyykkö, Mol. Phys. 116, 1328, 2018), the last good to 8%. The cores are frozen, so their polarisation is left out. The atoms described are any H, any hydroxyl's O, the nearest metal to any H on metal and, where electrons are trapped, the nearby metal or pair of metals whose spheres gain most s electrons in r²SCAN. Beside an H, those must also match the metals that hold the electrons in our DFT code. If that leaves no O or no metal, the most changed one is added, which is that within 4 Å whose 1s level the defect moves most, up or down. In, Ga and Zn count as bonded to O within 2.65, 2.35 and 2.5 Å, and to H within 2.45, 2.2 and 2.25, and H to O within 1.3.", "film's_making": "The film is modelled by 8 cubic, periodic and stoichiometric cells of 168 atoms, with no surface and no hydrogen of their own. A learned potential cooled each from a melt, at 10 K/ps from 1,900 to 700 K, at no pressure. r²SCAN relaxed the cells to zero pressure, though a cube keeps a shear stress of about 1 GPa, and aged them: it put a vacancy (neutral, and +2) or a proton at each O, or a hydride beside each metal atom, relaxed, undid that and relaxed again, and kept any form that was over 0.04 eV lower with no O–O or metal–metal bond. A wider search can still find lower ones. A sputtered or ALD film isn't made so, and its structure may differ.", "known_errors": "Against PySCF's r²SCAN with all electrons in 11 small molecules, the gradients at In, Ga and Zn were on average 10 to 12% too small with the usual potentials, and 2 to 4% with semicore ones, which free the next s and p shells. With either they were about 4% too small at O, and 3% too large at H. In four cells of amorphous InGaZnO₄, semicore potentials raised In's by 10%, Ga's by 9% and Zn's by 4%. No value here is corrected for that. In five defects' cells with the usual potentials, a cutoff of 600 eV or four k-points moved an element's in r²SCAN by under 1% on average. No larger cell was tried, and no second code has repeated a film.", "lab_check": "Against seven measured couplings of Zn, Ga and O in crystalline oxides and hydroxides, r²SCAN's median miss was 20%, which misses our bar of 15%, LAK's 20% and HSE06's 18%. r²SCAN's were 20 to 26% too small at three Ga, 43% at the one Zn, and up to 17% too large at three O. With semicore potentials, which we tried afterwards, its median miss was 18%. We found none at In or H, or in a film.", "series": "Quadrupole couplings: added H atoms in amorphous In–Ga–Zn oxide (In:Ga:Zn = 3:1:1)", "cell": {"name": "cell 6, site 152", "atoms_with_no_defect": "In42 Ga14 Zn14 O98", "side_Å": 13.04, "film's_density_g/cm³": 6.27}, "charge": "+1", "hydrogen_is": "a hydroxyl", "atoms_within_4_Å_of_the_defect_or_described_below,_by_their_numbers_in_this_cell,_xyz_in_Å": "H 168: 0.00 0.00 0.00; O 152: -0.57 -0.02 -0.80; O 80: 0.35 0.12 1.78; Zn 65: -1.93 1.34 -0.06; Zn 68: -1.16 -1.89 -0.85; O 139: -0.30 2.53 -0.19; In 25: 0.16 1.49 -2.25; In 9: 0.64 2.20 1.76; O 136: -1.31 -2.39 1.01; O 165: 2.16 0.78 -1.85; Ga 43: 1.51 -1.21 2.29; O 89: -2.75 0.47 1.48; In 37: -1.50 -0.85 2.66; O 98: 1.75 -2.62 1.07; Ga 47: 3.20 1.64 -0.53; O 104: 2.53 2.53 0.89; O 133: -0.12 -3.13 -1.96; O 92: -2.87 -1.70 -1.66; O 150: -1.50 1.01 -3.43; O 99: 0.18 -2.12 3.37", "nuclei": [{"nucleus": "²H of atom 168", "is": "a hydroxyl's H", "neighbours_(and_how_many_O_each_metal_has)": "nearest O at 0.984 and 1.82 Å; its O has Zn at 1.96 Å (4 O), Zn at 2.06 Å (4 O), In at 2.22 Å (6 O)", "C_Q_MHz": {"r²SCAN": 0.235, "LAK": 0.234, "HSE06": 0.237}, "η": {"r²SCAN": 0.06, "LAK": 0.06, "HSE06": 0.06}}, {"nucleus": "¹⁷O of atom 152", "is": "a hydroxyl's O", "neighbours_(and_how_many_O_each_metal_has)": "Zn at 1.96 Å (4 O), Zn at 2.06 Å (4 O), In at 2.22 Å (6 O); H at 0.984 Å", "from_the_defect_Å": 0.98, "in_the_perfect_film": "Zn at 1.94 Å (4 O), Zn at 1.96 Å (4 O), In at 2.09 Å (6 O), In at 2.29 Å (5 O)", "moved_from_there_Å": 0.93, "in_the_perfect_film_in_r²SCAN": {"C_Q_MHz": -1.72, "η": 0.84}, "C_Q_MHz": {"r²SCAN": -4.86, "LAK": -5.18, "HSE06": -4.91}, "η": {"r²SCAN": 0.38, "LAK": 0.31, "HSE06": 0.41}}, {"nucleus": "⁶⁷Zn of atom 65", "is": "the most changed metal within 4 Å", "neighbours": "O at 1.89, 1.95, 2.02 and 2.06 Å; nearest metal In at 3.03 Å", "from_the_defect_Å": 2.35, "in_the_perfect_film": "O at 1.91, 1.95, 1.96 and 2.02 Å; nearest metal In at 3.02 Å", "moved_from_there_Å": 0.09, "in_the_perfect_film_in_r²SCAN": {"C_Q_MHz": 15.8, "η": 0.62}, "C_Q_MHz": {"r²SCAN": 31.3, "LAK": 32.0, "HSE06": 31.5}, "η": {"r²SCAN": 0.09, "LAK": 0.08, "HSE06": 0.1}}], "other_atoms_within_4_Å": {"columns": "the atom (and its neighbours), its distance from the defect in Å, C_Q in MHz in the perfect film in r²SCAN, the same here in r²SCAN, LAK and HSE06, and η here in r²SCAN", "rows": ["O 80 (In2Ga) 1.82 4.80 3.70 3.39 3.94 0.77", "Zn 68 (4 O) 2.37 -14.6 6.9 7.1 7.2 0.68", "O 139 (In3Zn) 2.56 1.76 -1.64 -1.45 -1.80 0.81", "In 25 (6 O) 2.70 192 -169 -168 -179 0.81", "In 9 (5 O) 2.89 114 166 164 177 0.37", "O 136 (In3Zn) 2.91 -1.08 -0.98 -0.91 -0.98 0.43", "O 165 (In2Ga) 2.95 3.61 3.57 3.35 3.67 0.24", "Ga 43 (4 O) 3.00 23.2 21.6 21.6 22.5 0.80", "O 89 (In3Zn) 3.16 -1.54 -1.53 -1.45 -1.54 0.42", "In 37 (6 O) 3.17 -104 -103 -101 -110 0.94", "O 98 (In3Ga) 3.33 -3.15 -3.09 -2.88 -3.20 0.83", "Ga 47 (4 O) 3.63 16.8 18.8 18.7 19.4 0.49", "O 104 (InGa2) 3.69 5.46 5.54 5.13 5.80 0.56", "O 133 (InZn3) 3.70 -1.52 -1.49 -1.41 -1.51 0.80", "O 92 (InZn2) 3.73 4.58 5.39 4.92 5.67 0.66", "O 150 (In2Zn, was In3Zn) 3.88 2.68 -4.16 -3.81 -4.42 0.96", "O 99 (In3Ga) 3.98 -1.78 -1.78 -1.70 -1.80 0.70"]}, "run_times": ["r²SCAN ground state, with core levels and field gradients, in VASP, 2 runs (168 to 169 atoms): 889 to 943 s each on 16 vCPUs (AMD EPYC, Intel Xeon).", "LAK ground state, with core levels and field gradients, in VASP (169 atoms): 1,139 s on 16 vCPUs (AMD EPYC).", "HSE06 ground state, with core levels and field gradients, in VASP (169 atoms): 3,749 s on 16 vCPUs (AMD EPYC)."]}